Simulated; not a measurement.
{"formula": "Ti2ON2", "space_group": "P1", "property": "band gap", "method": {"name": "HSE06, without phonons or spin–orbit coupling, but for the values that name the coupling", "program": "dft", "known_error": "In our tests on 25 oxides of early transition metals to which it gave 2 to 4 eV, HSE06 missed the measured gap, mostly an edge of absorption, by 0.4 eV on average, and was usually too wide."}, "structure": {"cell": {"a": 8.143, "b": 8.175, "c": 8.167, "alpha": 109.55, "beta": 109.39, "gamma": 109.35}, "sites": [["Ti", "1a", 0, 0, 0], ["Ti", "1a", 0.0022, 0.4994, 0.4914], ["Ti", "1a", 0.0525, 0.825, 0.2823], ["Ti", "1a", 0.2166, 0.5393, 0.2371], ["Ti", "1a", 0.2604, 0.2831, 0.5305], ["Ti", "1a", 0.2639, 0.7878, 0.0322], ["Ti", "1a", 0.2902, 0.0339, 0.832], ["Ti", "1a", 0.4685, 0.7437, 0.7937], ["Ti", "1a", 0.4992, 0.5727, 0.0756], ["Ti", "1a", 0.5132, 0.0814, 0.5757], ["Ti", "1a", 0.5366, 0.3199, 0.2713], ["Ti", "1a", 0.7007, 0.5279, 0.7406], ["Ti", "1a", 0.7392, 0.7871, 0.5351], ["Ti", "1a", 0.7617, 0.2976, 0.0479], ["Ti", "1a", 0.7959, 0.0402, 0.3249], ["Ti", "1a", 0.9592, 0.2545, 0.7948], ["O", "1a", 0.0288, 0.2976, 0.5841], ["O", "1a", 0.0298, 0.0158, 0.7545], ["O", "1a", 0.2434, 0.0549, 0.5768], ["O", "1a", 0.2552, 0.5114, 0.4909], ["O", "1a", 0.5214, 0.0107, 0.7933], ["O", "1a", 0.7945, 0.7778, 0.303], ["O", "1a", 0.8029, 0.561, 0.5428], ["O", "1a", 0.9755, 0.735, 0.9973], ["N", "1a", 0.0181, 0.0579, 0.2618], ["N", "1a", 0.2046, 0.7457, 0.7585], ["N", "1a", 0.2149, 0.5114, 0.9841], ["N", "1a", 0.2892, 0.0603, 0.082], ["N", "1a", 0.2987, 0.8267, 0.3093], ["N", "1a", 0.4771, 0.2761, 0.4864], ["N", "1a", 0.481, 0.5566, 0.3146], ["N", "1a", 0.4863, 0.5104, 0.805], ["N", "1a", 0.5148, 0.3232, 0.0215], ["N", "1a", 0.5309, 0.8368, 0.0745], ["N", "1a", 0.7068, 0.0121, 0.5272], ["N", "1a", 0.7148, 0.7983, 0.7696], ["N", "1a", 0.7462, 0.2386, 0.2622], ["N", "1a", 0.766, 0.3393, 0.8104], ["N", "1a", 0.9774, 0.5637, 0.2741], ["N", "1a", 0.987, 0.2443, 0.0403]], "relaxed_in": "r²SCAN", "starting_structure": "a calculated one from the Materials Project"}, "values": {"band_gap_eV": 2.06, "gap_type": "direct", "valence_top_at": "Γ", "conduction_bottom_at": "Γ", "least_direct_gap_eV": 2.06, "band_gap_with_spin_orbit_eV": 2.06}, "ground_state": {"method": "r²SCAN", "program": "dft", "energy_above_hull_meV_per_atom": 62, "band_gap_eV": 1.3, "magnetic_order": "none"}, "notes_on_the_results": {"notes": ["Spin–orbit coupling doesn't change the gap in r²SCAN on this structure, and so is taken not to change HSE06's."]}, "run_times": {"this_property": ["HSE06 single point with band energies (40 atoms, 48 k-points, bands at 4 k-points): 86 s on 32 vCPUs (AMD EPYC).", "r²SCAN+SOC single point with band energies (40 atoms, 3×3×3 k-mesh, with a search for the band edges over many further k-points): 3.7 min on 16 vCPUs (AMD EPYC).", "Together these used 1.7 vCPU-hours.", "Of these, the runs added for a study of the band edges with spin–orbit coupling (methods run: r²SCAN+SOC) used 59 vCPU-minutes.", "A calculation may also rest on runs that weren't added for it."]}}